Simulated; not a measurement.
{"formula": "PuICl6", "space_group": "C2/m", "property": "effective masses", "method": {"name": "r²SCAN+rVV10 without spin–orbit coupling or phonons, as the bare bands' conductivity masses, averaged over each edge's carriers at 300 K", "program": "The DFT code and BoltzTraP2 26.3.1"}, "notes": ["A carrier's mass is the harmonic mean over directions.", "The distance to the next band is the least at one k-point, among the states within 0.1 eV of the edge.", "The moments are held in their order, which a real crystal may have lost at 300 K. Another order, even of nearly the same energy, can halve or double a heavy mass.", "Values are capped at 50 mₑ. A heavier mass is only rough, and the interpolation's noise can make it far too light.", "In reality an actinide's 5f bands are much changed by spin–orbit coupling and by correlation, which are left out, so the figures for any edge that is made of them are only a rough guide.", "The remaining notes are on the crystal's structure and ground state.", "A partly filled 5f shell has several states in r²SCAN, and a calculation can end in one that is up to 0.1 eV per atom above the lowest, with another gap and another ranking of the magnetic orders.", "r²SCAN puts the filled 5f levels of plutonium too high and the empty ones too low, so the real gap may be much wider than r²SCAN's, as it was by 1.5 to 2 eV in our tests of three dioxides.", "The ground state's band edges weren't searched for again with spin–orbit coupling, so its gap with that may be too wide. The ground state's two gaps alone don't show whether spin–orbit coupling has inverted the bands.", "r²SCAN+rVV10 can choose the wrong magnetic order, or give one to a crystal that really has none."], "caution": "Some of these results are doubtful; see the notes after them.", "structure": {"cell": {"a": 15.474, "b": 9.38, "c": 10.914, "beta": 133.71}, "sites": [["Pu", "4e", 0.25, 0.25, 0], ["I", "4f", 0.25, 0.25, 0.5], ["Cl", "4i", 0.1486, 0, 0.4089], ["Cl", "4i", 0.2276, 0, 0.0905], ["Cl", "8j", 0.0672, 0.3186, 0.9305], ["Cl", "8j", 0.1265, 0.1793, 0.7033]], "relaxed_in": "r²SCAN+rVV10", "starting_structure": "a calculated one from the Alexandria database"}, "values": {"electron_mass_mₑ": 32, "electron_masses_by_direction_mₑ": {"along b": 12, "along a": "over 50", "normal to the ab plane": "over 50"}, "electron_density_of_states_mass_mₑ": 12, "effective_density_of_conduction_states_at_300_K_per_cm3": 1.1e+21, "distance_to_the_next_conduction_band_of_its_spin_eV": 0.0, "hole_mass_mₑ": 3.3, "hole_masses_by_direction_mₑ": {"along b": 1.1, "at 5° from a": "over 50", "at 5° from the normal to the ab plane": "over 50"}, "hole_density_of_states_mass_mₑ": 7.3, "effective_density_of_valence_states_at_300_K_per_cm3": 4.9e+20, "distance_to_the_next_valence_band_of_its_spin_eV": 0.0}, "ground_state": {"method": "r²SCAN+rVV10", "program": "dft", "energy_above_hull_meV_per_atom": 173, "magnetic_order": "antiferromagnetic"}, "notes_on_the_results": {"notes": ["Electrons: 12.0 mₑ along b, 110 along a and over 7500 normal to the ab plane, with a harmonic mean of 32.3. Their density-of-states mass, with all bands and valleys, is 12.1 mₑ. At the edge's own wavevector, the next band of its spin lies 0.10 eV higher. Among the states within 0.1 eV of the edge, that vertical distance falls to zero.", "Holes: 1.10 mₑ along b, 88 at 5° from a and 350 at 5° from the normal to the ab plane, with a harmonic mean of 3.26. Their density-of-states mass, with all bands and valleys, is 7.28 mₑ. At the edge's own wavevector, the next band of its spin lies 0.04 eV lower. Among the states within 0.1 eV of the edge, that vertical distance falls to zero.", "The gap of these bands, 0.17 eV, is well under HSE06's, 0.79, so their edges may be other states than the real ones, or have other shapes.", "The magnetic cell is twice as large as the crystal's primitive cell. That folds the bands, so the next band can be the same one, brought from another wavevector.", "The remaining notes are on the crystal's structure and ground state.", "The crystal's relaxation moved far from the starting structure.", "The ground state's moments on plutonium are the spins alone, without the orbital moments that spin–orbit coupling brings. The real moments on plutonium, and their order, may be quite different, or they may vanish."], "on_the_method": {"known_error": "We have no test on magnets or on bands as narrow as its electrons' and holes', whose masses depend strongly on the functional, and whose real carriers often hop as small polarons."}}, "run_times": {"this_property": ["r²SCAN+rVV10 single point with band energies, 7 runs (32 atoms, 32 k-points, spin-polarised): from 18 min (bands at 111 k-points) to 36 min (bands at 160 k-points) on 16 vCPUs (Intel Xeon), summing to 2.9 h.", "BoltzTraP2, band interpolation and Boltzmann transport (32 atoms, 32 bands, 228 irreducible k-points): 8 s on 4 vCPUs (AMD EPYC).", "Together these used 46 vCPU-hours."]}}